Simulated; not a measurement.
{"formula": "BaSrSn", "space_group": "Pnma", "property": "elastic stiffness", "method": {"name": "r²SCAN, from the stresses under strains of about 1% with the atoms relaxed, at 0 K", "program": "dft", "known_error": "In our tests of r²SCAN on semiconductors and insulators without moments, the bulk modulus was typically 6% from the measured one (167 crystals), and the shear modulus 4%, mostly too high (57)."}, "notes": ["The constants are the independent ones, in Voigt's notation, with x along a and y in the plane of a and b.", "The first three moduli are a polycrystal's, as Hill's means of Reuss's and Voigt's bounds, and they give the sound speeds and the Debye temperature. The hydrostatic bulk modulus is a single crystal's, in the limit of zero pressure. The minimum conductivity is Cahill's estimate of what vibrations alone would carry in the same solid fully disordered, at high temperature, and isn't the crystal's.", "An elastically stable crystal can still have unstable vibrations.", "The values leave out spin–orbit coupling."], "caution": "The crystal's structure or ground state is in some doubt; see the notes after the results.", "structure": {"cell": {"a": 8.955, "b": 5.484, "c": 10.153}, "sites": [["Ba", "4c", 0.0228, 0.25, 0.1797], ["Sr", "4c", 0.1474, 0.25, 0.5754], ["Sn", "4c", 0.2643, 0.25, 0.8944]], "relaxed_in": "r²SCAN", "starting_structure": "a calculated one from the Alexandria database"}, "values": {"bulk_modulus_GPa": 25.9, "shear_modulus_GPa": 16.0, "young_modulus_GPa": 39.9, "poisson_ratio": 0.24, "elastically_stable": true, "elastic_constants_GPa": {"C11": 39.4, "C12": 15.3, "C13": 15.9, "C22": 48.0, "C23": 20.3, "C33": 44.8, "C44": 18.0, "C55": 15.3, "C66": 21.3}, "density_g_per_cm3": 4.58, "hydrostatic_bulk_modulus_GPa": 25.8, "bulk_modulus_bounds_GPa": [25.8, 26.1], "shear_modulus_bounds_GPa": [15.7, 16.3], "universal_anisotropy_index": 0.19, "bulk_over_shear_modulus": 1.62, "young_moduli_along_x_y_z_GPa": [32.1, 36.9, 33.6], "linear_compressibilities_along_x_y_z_per_TPa": [16.6, 10.6, 11.6], "longitudinal_sound_speed_km_per_s": 3.21, "transverse_sound_speed_km_per_s": 1.87, "mean_sound_speed_km_per_s": 2.08, "debye_temperature_K": 178, "minimum_lattice_thermal_conductivity_W_per_m_K": 0.32}, "ground_state": {"method": "r²SCAN", "program": "dft", "energy_above_hull_meV_per_atom": 0, "magnetic_order": "none"}, "notes_on_the_results": {"notes": ["The remaining notes are on the crystal's structure and ground state.", "In r²SCAN, a gap as narrow as this crystal's is often half the real one, or less."]}, "run_times": {"this_property": ["r²SCAN relaxation in a fixed cell for the elastic constants, 6 runs (12 atoms, 728 k-points, 4 steps): 2.9 to 4.0 min each on 16 vCPUs (AMD EPYC), summing to 21 min."]}}